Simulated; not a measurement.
{"formula": "FeTa2F12", "space_group": "P-1", "property": "Raman spectrum", "method": {"name": "harmonic modes at Γ, from force constants by displacements in r²SCAN+U+rVV10", "program": "The DFT code, with our own scripts for the modes and their symmetries", "known_error": "In our tests on 11 magnets with a gap, ten of them with a U, half of 62 measured Raman lines were met within 1.2%, and nine in ten within 3.8%."}, "notes": ["Only a few kinds of bond are examined in naming a mode's motion, so it may also stretch others.", "Scattering by magnons is left out.", "The values leave out spin–orbit coupling.", "The remaining notes are on the crystal's structure and ground state.", "In our tests on five chlorides and bromides, the gap in r²SCAN with a U was up to 1.5 eV too narrow. We have tested no fluoride, whose gap may be several eV too narrow.", "r²SCAN+U+rVV10 can choose the wrong magnetic order, or give one to a crystal that really has none."], "caution": "The crystal's structure or ground state is in some doubt; see the notes after the results.", "values": {"lines_allowed_by_symmetry": 21, "strongest_line_cm-1": null, "strongest_line_percent_of_area": null, "strongest_line_efficiency_1e-9_per_cm_per_sr": null, "total_efficiency_1e-9_per_cm_per_sr": null, "lines": [{"frequency_cm-1": 63, "symmetry": "Ag", "kinetic_energy_and_motion": "Ta 56%, F 44%"}, {"frequency_cm-1": 67, "symmetry": "Ag", "kinetic_energy_and_motion": "Ta 60%, F 40%"}, {"frequency_cm-1": 77, "symmetry": "Ag", "kinetic_energy_and_motion": "Ta 62%, F 38%"}, {"frequency_cm-1": 111, "symmetry": "Ag", "kinetic_energy_and_motion": "F 92%"}, {"frequency_cm-1": 120, "symmetry": "Ag", "kinetic_energy_and_motion": "F 94%"}, {"frequency_cm-1": 143, "symmetry": "Ag", "kinetic_energy_and_motion": "F 96%"}, {"frequency_cm-1": 153, "symmetry": "Ag", "kinetic_energy_and_motion": "F 94%"}, {"frequency_cm-1": 171, "symmetry": "Ag", "kinetic_energy_and_motion": "F 95%"}, {"frequency_cm-1": 195, "symmetry": "Ag", "kinetic_energy_and_motion": "F 88%"}, {"frequency_cm-1": 218, "symmetry": "Ag", "kinetic_energy_and_motion": "F 90%"}, {"frequency_cm-1": 242, "symmetry": "Ag", "kinetic_energy_and_motion": "F 90%"}, {"frequency_cm-1": 253, "symmetry": "Ag", "kinetic_energy_and_motion": "F 86%"}, {"frequency_cm-1": 287, "symmetry": "Ag", "kinetic_energy_and_motion": "F 100%"}, {"frequency_cm-1": 302, "symmetry": "Ag", "kinetic_energy_and_motion": "F 99%"}, {"frequency_cm-1": 313, "symmetry": "Ag", "kinetic_energy_and_motion": "F 95%"}, {"frequency_cm-1": 461, "symmetry": "Ag", "kinetic_energy_and_motion": "F 96%; stretches Ta–F"}, {"frequency_cm-1": 503, "symmetry": "Ag", "kinetic_energy_and_motion": "F 95%; stretches Ta–F"}, {"frequency_cm-1": 625, "symmetry": "Ag", "kinetic_energy_and_motion": "F 90%; stretches Ta–F"}, {"frequency_cm-1": 658, "symmetry": "Ag", "kinetic_energy_and_motion": "F 91%; stretches Ta–F"}, {"frequency_cm-1": 682, "symmetry": "Ag", "kinetic_energy_and_motion": "F 91%; stretches Ta–F"}, {"frequency_cm-1": 734, "symmetry": "Ag", "kinetic_energy_and_motion": "F 95%; stretches Ta–F"}], "optical_modes_by_where_symmetry_allows_them": {"Raman": "21Ag", "infrared": "21Au"}}, "structure": {"cell": {"a": 4.951, "b": 5.443, "c": 8.731, "alpha": 74.61, "beta": 90.15, "gamma": 63.06}, "sites": [["Fe", "1a", 0, 0, 0], ["Ta", "2i", 0.2586, 0.517, 0.7266], ["F", "2i", 0.0323, 0.2608, 0.4528], ["F", "2i", 0.0061, 0.7308, 0.8663], ["F", "2i", 0.0719, 0.2655, 0.7994], ["F", "2i", 0.4511, 0.742, 0.0688], ["F", "2i", 0.4515, 0.7441, 0.71], ["F", "2i", 0.4608, 0.7357, 0.3711]], "relaxed_in": "r²SCAN+U+rVV10 (U = 2.5 eV on Fe)", "starting_structure": "a guess, made by putting other elements into another crystal's structure, and relaxing or resizing it with learned potentials"}, "ground_state": {"method": "r²SCAN+U+rVV10", "program": "dft", "energy_above_hull_meV_per_atom": 0, "magnetic_order": "ferromagnetic", "kind_of_order_is_decided_in_this_method": false}, "notes_on_the_results": {"notes": ["The lines' areas aren't calculated. The DFT code gives a magnet's only in a GGA, and in PBEsol without a U this one has no gap, or almost none.", "A separate calculation of its harmonic spectrum, by frozen waves, found no imaginary mode at its own wavevectors.", "The remaining notes are on the crystal's structure and ground state.", "The magnetic order is undecided, since the lowest states are too close to rank with confidence.", "The gap depends on the order: in r²SCAN+U+rVV10 and on the same k-points, another state, with opposed spins and no net moment, has a gap that is 0.05 eV wider."]}, "run_times": {"this_property": ["r²SCAN+U+rVV10 finite-difference Γ-point phonons with their ground state (15 atoms, 60 k-points, spin-polarised): 54 min on 16 vCPUs (Intel Xeon).", "PBEsol single point (15 atoms, 60 k-points, spin-polarised): 26 s on 4 vCPUs (Intel Xeon).", "Together these used 14 vCPU-hours."]}}